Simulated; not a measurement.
{"formula": "La3In2Ga4", "space_group": "C2/m", "property": "Bader charges", "method": {"name": "r²SCAN, with Bader's analysis of the density", "program": "our DFT code", "known_error": "In our tests on over 100 crystals, our DFT code's and VASP's mean charges of an element differed by 0.01 e in the median, and by about 0.3 e at most, in perchlorates, where our DFT code's match a calculation with all the electrons."}, "notes": ["A Bader charge is not an oxidation state: in a salt it's usually smaller, and in an alloy it also counts how the atoms share the space.", "Our own script averages the atoms' charges, and gives any maximum of the density on a bond between two like atoms of a non-metal or metalloid to those atoms.", "Electrons between the atoms, as in an electride, count as an atom's unless the density has a maximum there."], "structure": {"cell": {"a": 11.863, "b": 4.447, "c": 8.974, "beta": 100.13}, "sites": [["La", "2a", 0, 0, 0], ["La", "4i", 0.3338, 0, 0.3322], ["In", "4i", 0.3919, 0, 0.7266], ["Ga", "4i", 0.0672, 0, 0.4101], ["Ga", "4i", 0.2839, 0, 0.9607]], "relaxed_in": "r²SCAN", "starting_structure": "a calculated one from the Alexandria database"}, "values": {"mean_charges_e": {"La": 1.46, "In": -0.7, "Ga": -0.74}, "mean_basin_volumes_Å3": {"La": 25.1, "In": 28.7, "Ga": 25.1}}, "ground_state": {"method": "r²SCAN", "program": "our DFT code", "energy_above_hull_meV_per_atom": 35, "magnetic_order": "none"}, "run_times": {"this_property": ["Our DFT code, r²SCAN single point with Bader charges (9 atoms, 432 k-points): 21 s on 16 vCPUs (AMD EPYC)."]}}